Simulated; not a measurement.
{"formula": "NbAuAl", "space_group": "P6_3/mmc", "property": "relaxed structure and formation energy", "method": {"name": "r²SCAN", "program": "our DFT code", "known_error": "On alloys and other crystals with few anions or none in our tests, it missed measured formation enthalpies by 0.05 eV per atom and volumes by 1.5% on average. Its competing phases and elements may have used any of our builds. Put on one zero, their energies agreed within 0.13 meV per atom in nine of ten, but about one magnetic run in fifty ended in another state."}, "notes": ["A learned potential took the relaxation's first steps, and DFT finished it. No distortion of lower symmetry was looked for, except any that an order of spins or orbitals brings, so the crystal may be unstable against one.", "The values with spin–orbit coupling rest on a further run, with no atom moved and the spins started along c. All the others leave it out. In our tests on six compounds, our DFT code and VASP differed by 0.01 eV per atom on average in the coupling's effect on the formation energy.", "The hull is built from a list of measured and predicted phases of these elements, in the same method. Most of those were relaxed by a learned potential and then loosely by DFT, which in a few left the potential's cell as it was.", "In our tests the cohesive energies of 22 transition metals missed by 0.4 eV per atom on average, and a compound carries its elements' errors in proportion.", "The states at the Fermi level are averaged over about 0.1 eV.", "The formation energy is relative to bcc Nb, fcc Au and fcc Al."], "caution": "Some of these results are doubtful; see the notes after them.", "values": {"formation_energy_eV_per_atom": -0.324, "energy_above_hull_meV_per_atom": 80, "cohesive_energy_eV_per_atom": 4.81, "band_gap_eV": 0.0, "states_at_fermi_level_per_eV_per_atom": 0.5, "unenhanced_sommerfeld_coefficient_mJ_per_K2_per_mol_of_atoms": 1.18, "density_g_per_cm3": 10.5, "volume_Å3_per_atom": 16.71, "magnetic_order": "antiferromagnetic", "kind_of_order_is_decided_in_this_method": false, "net_moment_μB_per_formula_unit": 0.0, "formation_energy_with_spin_orbit_eV_per_atom": -0.356, "band_gap_with_spin_orbit_eV": 0.0, "states_at_fermi_level_with_spin_orbit_per_eV_per_atom": 0.54, "dimensions_of_bonding": 3, "is_polar": false, "nearest_neighbours_Å": {"Au–Al": 2.56, "Nb–Nb": 2.94}, "neighbours": {"Nb": "2 Nb at 2.94 Å, 6 Au at 2.95 Å and 6 Al at 2.95 Å", "Au": "5 Al (3 at 2.56 and 2 at 2.94 Å) and 6 Nb at 2.95 Å", "Al": "5 Au (3 at 2.56 and 2 at 2.94 Å) and 6 Nb at 2.95 Å"}, "shortest_distances_of_other_pairs_Å": {"Au–Au": 3.9, "Al–Al": 3.9}, "lowest_mixture_of_other_formulas": [{"formula": "Nb2AuAl3", "space_group": "P6_3/mmc", "share_of_atoms": 0.667, "formation_energy_eV_per_atom": -0.522, "structure_is_from": "OQMD"}, {"formula": "NbAu2", "space_group": "P6/mmm", "share_of_atoms": 0.333, "formation_energy_eV_per_atom": -0.168, "structure_is_from": "the Materials Project"}], "energy_above_that_mixture_meV_per_atom": 80}, "structure": {"cell": {"a": 4.437, "c": 5.878}, "sites": [["Nb", "2a", 0, 0, 0], ["Au", "2c", "1/3", "2/3", 0.25], ["Al", "2d", "1/3", "2/3", 0.75]], "relaxed_in": "r²SCAN", "before_relaxation": {"source": "a calculated one from the Alexandria database", "space_group": "P6_3/mmc", "cell": {"a": 4.469, "c": 5.907}, "sites": [["Nb", "2a", 0, 0, 0], ["Au", "2c", "1/3", "2/3", 0.25], ["Al", "2d", "1/3", "2/3", 0.75]]}}, "notes_on_the_results": {"notes": ["Another structure of this formula, one built by analogy with a form of NbCuAl, in space group Amm2, lies 37 meV per atom above the crystal.", "The magnetic order is undecided, since the lowest states are too close to rank with confidence. Only some starts reach its moments, and DFT often gives such a metal moments that the real one lacks, so this one's may not be real."]}, "run_times": {"relaxation_and_ground_state": ["The learned potential PET-MAD, first guess at the structure, which DFT may not use (6 atoms): 10 s on 4 vCPUs (AMD EPYC).", "Our DFT code, r²SCAN single point, 12 runs: from 8 s (6 atoms, 384 k-points, light settings) to 68 s (12 atoms, 192 k-points, spin-polarised, light settings) on 4 vCPUs (Intel Xeon), summing to 4.7 min.", "Our DFT code, r²SCAN single point (12 atoms, 648 k-points, spin-polarised): 27 s on 16 vCPUs (Intel Xeon).", "Our DFT code, r²SCAN relaxation (6 atoms, 567 k-points, 5 steps): 17 s on 4 vCPUs (Intel Xeon).", "Our DFT code, r²SCAN single point with band energies (12 atoms, 648 k-points, bands at 212 k-points, spin-polarised): 67 s on 16 vCPUs (Intel Xeon).", "Our DFT code, r²SCAN single point with density of states (12 atoms, 108 k-points, 864-point k-mesh for the density of states, spin-polarised): 33 s on 16 vCPUs (Intel Xeon).", "Our DFT code, r²SCAN+SOC single point with density of states (12 atoms, 108 k-points, 864-point k-mesh for the density of states): 76 s on 16 vCPUs (Intel Xeon).", "Together these used 75 vCPU-minutes."]}}